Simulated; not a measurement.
{"formula": "Sr3Ta2MoO9", "space_group": "P-3m1", "property": "magnetic moments under pressure", "method": {"name": "r²SCAN+U (U = 2.7 eV on Mo), from cells of slightly less and more volume with the shape and atoms relaxed, at 0 K", "program": "dft", "known_error": "In our tests of r²SCAN on three strongly magnetic metals, the net moment's fall with pressure was within 12% of the measured one in two of them, but three times too small in YFe₂, and in 29 crystals whose d ln m/d ln V was 1 or more, another meta-GGA found no magnetic order in half, and typically differed by a factor of two in the rest."}, "notes": ["The values leave out spin–orbit coupling.", "The remaining notes are on the crystal's structure and ground state.", "r²SCAN+U can choose the wrong magnetic order, or give one to a crystal that really has none."], "caution": "The crystal's structure or ground state is in some doubt; see the notes after the results.", "values": {"log_moment_slope_with_log_volume": 0.7, "hydrostatic_bulk_modulus_GPa": 182}, "structure": {"cell": {"a": 5.712, "c": 7.02}, "sites": [["Sr", "1a", 0, 0, 0], ["Sr", "2d", "1/3", "2/3", 0.3404], ["Ta", "2d", "1/3", "2/3", 0.8318], ["Mo", "1b", 0, 0, 0.5], ["O", "3e", 0.5, 0, 0], ["O", "6i", 0.1702, 0.8298, 0.6741]], "relaxed_in": "r²SCAN+U (U = 2.7 eV on Mo)", "starting_structure": "a calculated one from the Alexandria database"}, "ground_state": {"method": "r²SCAN+U", "program": "dft", "energy_above_hull_meV_per_atom": 84, "magnetic_order": "ferromagnetic"}, "notes_on_the_results": {"notes": ["With 2% less and more volume (steps of 0.02 in ln V), and the shape and atoms relaxed, in the same magnetic order, the pressure changes by +3.80 and −3.47 GPa, which is a bulk modulus of 182 GPa. Each 1% of volume changes a by 0.34% and c by 0.32%.", "The integral of the spin density's size, which is 0.22 μB per atom, changes by −1.44% when squeezed and by +1.36% when stretched, so d ln m/d ln V is 0.70. The net moment doesn't change.", "The remaining notes are on the crystal's structure and ground state.", "The lowest calculated mixture of competing phases rests on the fitted energy of Mo, with which that metal's compounds are usually off by 0.1 eV for each of its atoms, and seldom by over 0.3. Alloys and other metal-rich compounds of Mo are left out in r²SCAN+U, and one of them might lower the mixture.", "The Mo ions lie on a symmetry axis and, by a rough count from the net moment, may have their d level partly filled, and no run started from a Jahn–Teller distortion that alternates from ion to ion. So r²SCAN+U could have missed a gap that needs such a distortion, or an order of the orbitals or charges.", "The ground state's Fermi level lies about 0.9 eV above a gap of about 1.1 eV, with 1 electron between them for every 15 atoms.", "The crystal comes out as a metal with its U, which suits insulators: a U favours moments, and an order of charges or orbitals that would open a gap can be missed."]}, "run_times": {"this_property": ["r²SCAN+U relaxation in a fixed cell, 5 runs (15 atoms, 525 k-points, spin-polarised): from 19 s (1 step) to 55 s (6 steps) on 16 vCPUs (AMD EPYC), summing to 2.8 min."]}}